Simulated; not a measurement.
{"formula": "Ag2In2SeS3", "space_group": "C2", "property": "point defect", "of": {"defect": "interstitial H"}, "method": {"name": "r²SCAN+rVV10 supercell at one k-point, searched from several starting structures in PBEsol, corrected for its size, and set against HSE06's band edges", "program": "VASP 6.6.1, with our DFT code for the band edges and the permittivity, and pydefect 0.10.1 for the correction", "known_error": "Hydrogen's levels were 0.07 eV from measured ones on average in eight semiconductors; formation energies were 0.5 eV off for Schottky and Frenkel pairs, nearly all in halides, and a like calculation of neutral oxygen vacancies was 0.8 eV off."}, "notes": ["Charges from +1 to −1 were calculated, in a supercell of 48 atoms whose images lie 10.9 Å apart. There, at one mean-value k-point, away from Γ, VASP relaxed 14 defect structures with PBEsol, and then, with r²SCAN+rVV10, the best at each charge that the defect held. A relaxation stops, often at its first step in the second functional, once it is predicted to gain under 4 meV more in the first or 8 meV in the second, and that gain is counted. One that runs out of steps may have up to 50 meV left. The size correction (after Kumagai and Oba) uses a static permittivity of 9.8 to 10.5 by axis.", "H₂ is taken as no richer than at 1000 K and 1 bar, and all else is at 0 K. Steam and hydrogen's other gaseous compounds are counted only as solids at 0 K, so in a crystal that hydrogen reduces easily the true formation energy is higher.", "Only its likeliest places were calculated, so a lower one may have been missed. Only the nearest neighbours are listed, so longer bonds may be left out.", "The remaining notes are on the crystal's structure and ground state.", "r²SCAN+rVV10 puts Cu's and Ag's filled d levels too high, so such a compound's gap is typically 0.6 to 1.1 eV too narrow, and can close."], "values": {"host_band_gap_eV": 1.34, "stable_charges": [1, 0], "transition_levels": [{"charges": "+1/0", "above_valence_band_eV": 1.33, "below_conduction_band_eV": 0.02, "kind": "shallow donor"}], "formation_energy_with_fermi_level_at_valence_band_top_eV": {"+1": 0.41, "0": 1.74, "-1": 3.24}, "formation_energy_with_fermi_level_in_mid_gap_eV": 1.08, "growth_for_these_energies": {"favours_the_defect": "most", "chemical_potentials_from_elements_at_0_K_eV": {"H": -0.71}, "in_equilibrium_with": ["H₂ gas at 1000 K and 1 bar"]}}, "structure": {"cell": {"a": 12.827, "b": 5.879, "c": 5.974, "beta": 117.4}, "sites": [["Ag", "4c", 0.1346, 0, 0.8647], ["In", "4c", 0.1251, 0.4866, 0.377], ["Se", "2a", 0, 0.7459, 0], ["S", "2b", 0, 0.2502, 0.5], ["S", "4c", 0.2479, 0.2338, 0.2631]], "relaxed_in": "r²SCAN+rVV10", "starting_structure": "a calculated one from the Open Quantum Materials Database"}, "ground_state": {"method": "r²SCAN+rVV10", "program": "our DFT code", "energy_above_hull_meV_per_atom": 7, "magnetic_order": "none"}, "notes_on_the_results": {"notes": ["Aligned by the mean electrostatic potential, HSE06's valence-band top lies 0.43 eV below r²SCAN+rVV10's, and its conduction-band bottom 0.23 eV above r²SCAN+rVV10's, whose gap is 0.68 eV with the supercell's settings. Unless it is said below, a deep level stays put while those edges move, so its depth changes by that edge's shift.", "The level (+1/0) is shallow: no deeper state of its electron was found by a search that began in PBEsol, and a hydrogen-like model with a calculated band mass of 0.13 free-electron masses binds it by roughly 0.018 eV. No negative state was found to be stable in the gap (though the crossing (+1/−1) lies only 0.07 eV inside the conduction band).", "At a charge of +1, it has 1 S at 1.37 Å, and one Ag atom has moved 0.8 Å away from it.", "At a charge of −1 it or the atoms near it can rearrange, but the best such structure that was found misses being stable by 0.16 eV where it comes nearest: it has 2 In at 1.88 to 2.14 Å and 1 Ag at 2.31 Å."]}, "run_times": {"this_property": ["Our DFT code, r²SCAN single point, 2 runs (8 atoms): 11 s (48 k-points) and 28 s (200 k-points) on 4 vCPUs (AMD EPYC).", "Our DFT code, r²SCAN single point with band energies (8 atoms, 128 k-points, bands at 194 k-points): 14 s on 16 vCPUs (AMD EPYC).", "Our DFT code, r²SCAN single point with band energies, 2 runs (8 atoms): 16 s (128 k-points, bands at 5 k-points) and 19 s (5×5×5 k-mesh, bands at 4 k-points) on 4 vCPUs (AMD EPYC).", "Our DFT code, HSE06 single point with band energies (8 atoms, 75 k-points, bands at 1 k-point): 1.7 min on 16 vCPUs (AMD EPYC).", "Our DFT code, r²SCAN DFPT Γ-point phonons, permittivity and Born charges with their ground state (8 atoms, 200 k-points, further k-points of its own for the field's response): 1.9 min on 16 vCPUs (AMD EPYC).", "pydefect, finite-size charge corrections, 15 runs: 2 to 4 s each on 4 vCPUs (AMD EPYC), summing to 43 s.", "Its runs, timed or not, include those on the perfect crystal, and any on an element, but not those behind its hull of competing phases."]}}